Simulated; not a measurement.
{"formula": "Ge3O4", "space_group": "Pbam", "property": "surface energy and band edges", "of": {"face": "(0 1 0)", "termination": "Ge, with O at 1.31 Å and O at 1.71 Å beneath it as cut"}, "method": {"name": "r²SCAN on a slab, with HSE06 for the band edges that are marked so", "program": "dft", "known_error": "In our tests on ten faces, ionisation energies were on average 0.4 eV off in HSE06 and 0.8 in r²SCAN, and up to 1.1 and 1.7 too low (MgO), and seven faces' affinities 0.3 and 0.4 eV off on average, and up to 0.9 and 1.2; the surface energy is untested."}, "notes": ["The cut isn't flat, but goes round some atoms.", "The cut breaks 8.2 Ge–O (2.01 Å) bonds per nm², for the two new faces together.", "The slab is bare and stoichiometric. A learned potential (PET-OMat) chose its cut and starting positions, from which r²SCAN relaxed it, with its middle held. A reconstruction may have been missed.", "The remaining notes are on the crystal's structure and ground state.", "The gap in r²SCAN is typically 20 to 30% too narrow, by our tests."], "caution": "Some of these results are doubtful; see the notes after them.", "values": {"surface_energy_J_per_m2": 0.19, "ionisation_energy_eV": 5.28, "electron_affinity_eV": 3.4, "ionisation_energy_hse06_eV": 5.5, "electron_affinity_hse06_eV": 3.17, "gap_at_face_eV": 1.88, "tensile_surface_stress_averaged_over_directions_N_per_m": -0.3, "outer_atoms_move_out_from_slab_middle_A": {"Ge": -0.2}}, "structure": {"cell": {"a": 8.448, "b": 7.383, "c": 2.903}, "sites": [["Ge", "2a", 0, 0, 0], ["Ge", "4h", 0.1616, 0.3553, 0.5], ["O", "4g", 0.1638, 0.1777, 0], ["O", "4h", 0.1014, 0.8758, 0.5]], "relaxed_in": "r²SCAN", "starting_structure": "a guess, made by putting other elements into another crystal's structure, and relaxing or resizing it with learned potentials", "slab": {"atoms": 42, "thickness_A": 22.1, "surface_cell": {"a": 2.9, "b": 8.45, "gamma": 90.0}}}, "ground_state": {"method": "r²SCAN", "program": "dft", "energy_above_hull_meV_per_atom": 173, "magnetic_order": "none"}, "notes_on_the_results": {"notes": ["Relaxing forms new Ge–O bonds of 1.96 Å in place of severed ones.", "It moves Ge atoms by up to 1.1 Å, so the values are of a face that has rearranged, and may no longer end as it was cut.", "The remaining notes are on the crystal's structure and ground state.", "The crystal's relaxation moved far from the starting structure.", "Another structure of this formula, one built by analogy with a form of Pb₃O₄, in space group P4_2/mbc, lies 73 meV per atom below the crystal."]}, "run_times": {"this_property": ["The learned potential PET-OMat, first guess at the structure, which DFT may not use (14 atoms): 10 s on 4 vCPUs (AMD EPYC).", "The learned potential PET-OMat, screening and relaxations of candidate slabs, 3 runs (at most 128 atoms): from 63 s (1 face) to 6.4 min (13 faces) on 16 vCPUs (AMD EPYC), summing to 10 min.", "r²SCAN relaxation in a fixed cell, 6 runs (cell with vacuum): from 11 s (28 atoms, 12 k-points, 8 steps) to 36 s (42 atoms, 18 k-points, 7 steps) on 16 vCPUs, summing to 2.4 min.", "r²SCAN single point, 10 runs: from 10 s (14 atoms, 63 k-points) to 51 s (42 atoms, 21 k-points, cell with vacuum) on 4 vCPUs (Intel Xeon), summing to 4.4 min.", "r²SCAN single point, 2 runs (42 atoms, cell with vacuum): 17 s (14 k-points) and 23 s (21 k-points) on 16 vCPUs (Intel Xeon).", "r²SCAN single point with band energies, 3 runs (42 atoms, cell with vacuum): from 85 s (14 k-points, bands at 27 k-points) to 2.8 min (21 k-points, bands at 34 k-points) on 16 vCPUs (Intel Xeon), summing to 6.0 min.", "r²SCAN single point with band energies, 2 runs (14 atoms, bands at 1 k-point): 9 s (63 k-points) and 10 s (48 k-points) on 4 vCPUs (Intel Xeon).", "HSE06 single point with band energies (14 atoms, 48 k-points, bands at 3 k-points): 16 s on 16 vCPUs (AMD EPYC).", "HSE06 single point, 3 runs (28 atoms, 10 k-points, cell with vacuum): 57 to 80 s each on 16 vCPUs (Intel Xeon), summing to 3.3 min.", "Together these used 6.4 vCPU-hours.", "These runs were for 3 cuts of its faces together."]}}